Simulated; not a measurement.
{"material": "A free film of monoclinic (P2₁/c) ZrO2 with (001) faces, 6 layers of cations thick, in a 2×1 cell, at its crystal's own lattice, bare, doped with 1 × (1 Si for Zr) in the cell", "series": ["A free film of ZrO2, 6 layers of cations thick, with 4 in each, at its crystal's own lattice, doped with 1 × (1 Si for Zr) in the cell. What changes is the phase and its face.", "A free film of a compound in the phase monoclinic (P2₁/c) with (001) faces, 6 layers of cations thick, in a 2×1 cell, at its crystal's own lattice, bare, doped with 1 × (1 Si for the host's cation) in the cell. What changes is the compound.", "A free film of monoclinic (P2₁/c) ZrO2 with (001) faces, 6 layers of cations thick, in a 2×1 cell, at its crystal's own lattice, bare, doped with 1 × (a dopant's neutral group) in the cell. What changes is the dopant."], "method": "Plane-wave PAW DFT in VASP 6.6.1, with static nuclei and a 600 eV cutoff, on a neutral periodic film of Zr23SiO48 with 14 Å of vacuum and a dipole correction. It was cut from the crystal's r²SCAN+rVV10 structure (indexed on a cell of 5.130, 5.234 and 5.291 Å at 90.0°, 99.1° and 90.0°), with a face of 10.259 × 5.234 Å at 90.0°. Energies are on a 1×2 k-mesh that is shifted off Γ. Levels are on a 1×2 one with Γ, which can miss a band's edge, and so are HSE06's energies, as differences from r²SCAN+rVV10's. One-shot HSE06 is HSE06's energy and levels on r²SCAN+rVV10's orbitals, without self-consistency. There is no vibrational energy, substrate or electrode. The cell has 24 cation sites, 4 in each layer, so the dopants aren't dilute. At each depth the learned potential PET-MAD, with an electrostatic term of ours, searched their sites and surroundings, from the undoped film's r²SCAN+rVV10 structure. The dopants stay in the named layers of cations, or for an anion beside them, and anything that only balances their charge may lie about a layer further. The middle is only 2 layers under a face's, so it isn't the bulk. It is both central layers, which dopants may share, so the sign of the vacuum's step there can depend on which the search took. r²SCAN+rVV10 relaxed the lowest few, with every atom free and steps from PET-MAD, and the other functionals' values are single points on the lowest that keeps the phase, or failing that the lowest. For the solution energy the undoped film takes up 1 cation of α-cristobalite and gives off 1 cation of monoclinic ZrO2. By our own mark, a doped film keeps its phase if the bonds of the half of its cations that lie furthest from the dopants are, as vectors, within 0.16 Å of the undoped film's on average.", "known_errors": ["r²SCAN+rVV10's segregation energies, against 4 estimated from annealed surfaces (Y in ZrO2 and Al2O3, Ca in MgO and Mg in Al2O3): 143% off on average (our mark is 50%), and 3 are too large in size; 4 of 4 have the right sign. This missed our marks. Their trends across dopants, and the solution energies, are unchecked.", "The crystals' ionisation energies in HSE06, one-shot or self-consistent, against 9 from photoemission on oxides and GaN: 7% off on average (our mark is 10%), and 3 are too large in size; the changes between them are 71% off (mark 50%), and 24 of 27 go the right way. This missed our marks.", "A search with twice the effort, from another seed, found a lower form, by over 0.05 eV a cell, in 3 of 35 of the dopants' depths that keep their phase. The largest gain was 1.05 eV a cell, or 70% of their mean solution energy.", "In PBEsol, Quantum ESPRESSO's energies for each area differ from VASP's by 1.1% on average, in 82 of our bare films.", "On average over the 319 of our bare ZrO2 films that had both, one-shot HSE06 differs from self-consistent HSE06 by 0.2% in the energy for each area, +0.05 eV (+0.6%) in the ionisation energy and +0.12 eV (+2.4%) in the gap.", "A dopant's own empty level may be further off. One-shot gaps are wider than self-consistent ones by 10% in TiO2, 32% in CeO2, and within 5% of them in our other compounds that had both.", "A doped film often has several nearly tied forms, and which is lowest can change the vacuum's step by 1 eV, or as much as its whole size."], "doubts": ["Some of these results are doubtful; see the notes after them."], "thickness_at_the_crystal's_density_nm": 1.57, "segregation_energy_eV_per_Si": {"about": "The film's energy with the dopants there, over that with them in its middle.", "in the top layer": {"r²SCAN+rVV10": -1.845, "r²SCAN": -1.931, "PBEsol": -1.958, "LDA": -2.038, "one-shot HSE06": -2.196, "methods_agree_on_the_sign": "yes"}, "in the second layer": {"r²SCAN+rVV10": -0.403, "r²SCAN": -0.473, "PBEsol": -0.445, "LDA": -0.384, "one-shot HSE06": -0.572, "methods_agree_on_the_sign": "yes"}}, "about_the_edges": "Against the vacuum beside each face. The film's own edges are its last filled and first empty levels, wherever in the film they lie.", "the_undoped_film's_own_edges_eV": {"r²SCAN+rVV10": {"top": {"ionisation_energy": 8.11, "electron_affinity": 3.84}, "bottom": {"ionisation_energy": 8.11, "electron_affinity": 3.84}, "gap": 4.27}, "one-shot HSE06": {"top": {"ionisation_energy": 8.86, "electron_affinity": 3.36}, "bottom": {"ionisation_energy": 8.87, "electron_affinity": 3.37}, "gap": 5.5}}, "about_the_sites": "Coordinations are Hoppe's effective ones, with their weighted bond lengths, and charges are Bader's.", "with_the_dopants": {"in the top layer": {"search": "PET-MAD relaxed 183 starts, of which 0 left the phase, and r²SCAN+rVV10 relaxed 1. Of PET-MAD's starts, 9 came from the forms that like dopants or hosts take.", "r²SCAN+rVV10_change_in_the_bonds_far_from_them_A": 0.02, "that_change_in_each_layer_from_the_top_A": [0.41, 0.21, 0.07, 0.03, 0.02, 0.02], "solution_energy_eV_per_Si": {"r²SCAN+rVV10": -0.764, "r²SCAN": -0.671, "PBEsol": -0.702, "LDA": -0.86, "one-shot HSE06": -0.639, "methods_agree_on_the_sign": "yes"}, "change_from_the_undoped_film_in_the_top's_vacuum_over_the_bottom's_eV": {"r²SCAN": -0.23, "PBEsol": -0.21, "LDA": -0.22}, "the_film's_own_edges_eV": {"r²SCAN+rVV10": {"top": {"ionisation_energy": 7.87, "electron_affinity": 3.61}, "bottom": {"ionisation_energy": 8.11, "electron_affinity": 3.85}, "gap": 4.26}, "one-shot HSE06": {"top": {"ionisation_energy": 8.62, "electron_affinity": 3.13}, "bottom": {"ionisation_energy": 8.86, "electron_affinity": 3.37}, "gap": 5.49}}, "r²SCAN+rVV10_sites": [{"what": "Si", "depth_under_the_top_layer_A": -0.1, "coordination": 3.9, "bond_A": 1.632, "bader_charge_e": 3.21}]}, "in the second layer": {"search": "PET-MAD relaxed 223 starts, of which 0 left the phase, and r²SCAN+rVV10 relaxed 3. Of PET-MAD's starts, 11 came from the forms that like dopants or hosts take. The others ended +0.10 and +0.33 eV from this one.", "r²SCAN+rVV10_change_in_the_bonds_far_from_them_A": 0.05, "that_change_in_each_layer_from_the_top_A": [0.53, 0.55, 0.16, 0.06, 0.03, 0.02], "solution_energy_eV_per_Si": {"r²SCAN+rVV10": 0.679, "r²SCAN": 0.787, "PBEsol": 0.811, "LDA": 0.795, "one-shot HSE06": 0.985, "methods_agree_on_the_sign": "yes"}, "the_film's_own_edges_eV": {"r²SCAN+rVV10": {"top": {"ionisation_energy": 7.86, "electron_affinity": 3.75}, "bottom": {"ionisation_energy": 8.11, "electron_affinity": 4.01}, "gap": 4.1}, "one-shot HSE06": {"top": {"ionisation_energy": 8.61, "electron_affinity": 3.26}, "bottom": {"ionisation_energy": 8.86, "electron_affinity": 3.51}, "gap": 5.34}}, "r²SCAN+rVV10_sites": [{"what": "Si", "depth_under_the_top_layer_A": 2.59, "coordination": 4.0, "bond_A": 1.663, "bader_charge_e": 3.2}]}, "in the middle": {"search": "PET-MAD relaxed 187 starts, of which 9 left the phase, and r²SCAN+rVV10 relaxed 3. Of PET-MAD's starts, 13 came from the forms that like dopants or hosts take. The others ended -0.38 (out of the phase) and -0.03 (out of the phase) eV from this one.", "r²SCAN+rVV10_change_in_the_bonds_far_from_them_A": 0.15, "that_change_in_each_layer_from_the_top_A": [0.23, 0.38, 0.47, 0.2, 0.11, 0.08], "solution_energy_eV_per_Si": {"r²SCAN+rVV10": 1.081, "r²SCAN": 1.26, "PBEsol": 1.256, "LDA": 1.178, "one-shot HSE06": 1.557, "methods_agree_on_the_sign": "yes"}, "change_from_the_undoped_film_in_the_top's_vacuum_over_the_bottom's_eV": {"r²SCAN+rVV10": 0.01, "r²SCAN": 0.01, "PBEsol": 0.01, "LDA": 0.01}, "the_film's_own_edges_eV": {"r²SCAN+rVV10": {"top": {"ionisation_energy": 8.15, "electron_affinity": 3.87}, "bottom": {"ionisation_energy": 8.14, "electron_affinity": 3.86}, "gap": 4.28}, "one-shot HSE06": {"top": {"ionisation_energy": 8.9, "electron_affinity": 3.39}, "bottom": {"ionisation_energy": 8.89, "electron_affinity": 3.38}, "gap": 5.51}}, "r²SCAN+rVV10_sites": [{"what": "Si", "depth_under_the_top_layer_A": 5.17, "coordination": 4.0, "bond_A": 1.665, "bader_charge_e": 3.2}]}}, "r²SCAN+rVV10_structure_with_the_dopants_in_the_top_layer": {"cell_A": [[10.259, 0.0, 0.0], [0.0, 5.234, 0.0], [0.0, 0.0, 29.2]], "fractional_positions": {"O": "0.1767 0.1142 0.7610; 0.4754 0.2102 0.7605; 0.7089 0.6807 0.7603; 0.8807 0.0824 0.7476; 0.9367 0.6256 0.7155; 0.4347 0.7123 0.7097; 0.2077 0.3105 0.6822; 0.7481 0.8427 0.6774; 0.6996 0.3455 0.6768; 0.2198 0.8214 0.6737; 0.4616 0.2496 0.6697; 0.9750 0.2313 0.6607; 0.4789 0.8012 0.6169; 0.9819 0.7810 0.6135; 0.2797 0.2682 0.5952; 0.7820 0.2533 0.5946; 0.7391 0.7479 0.5877; 0.2429 0.7571 0.5854; 0.5431 0.2208 0.5729; 0.0436 0.2057 0.5671; 0.5181 0.7086 0.5242; 0.0169 0.7048 0.5230; 0.3238 0.2485 0.5062; 0.8225 0.2481 0.5061; 0.2837 0.7578 0.4968; 0.7825 0.7571 0.4960; 0.5870 0.2972 0.4799; 0.0912 0.3089 0.4773; 0.5666 0.7900 0.4316; 0.0592 0.7998 0.4315; 0.8627 0.2590 0.4171; 0.3652 0.2522 0.4169; 0.3250 0.7443 0.4083; 0.8261 0.7554 0.4042; 0.6251 0.2290 0.3882; 0.1276 0.2058 0.3881; 0.1266 0.7389 0.3371; 0.6250 0.7904 0.3339; 0.8947 0.2635 0.3305; 0.3817 0.1869 0.3275; 0.3851 0.6977 0.3232; 0.8805 0.7687 0.3127; 0.1654 0.2913 0.2947; 0.6574 0.3414 0.2939; 0.1068 0.7889 0.2460; 0.3960 0.8397 0.2409; 0.6753 0.8353 0.2403; 0.9049 0.2907 0.2390", "Si": "0.8166 0.8221 0.7295", "Zr": "0.5734 0.4643 0.7270; 0.0356 0.2861 0.7265; 0.3332 0.0577 0.7215; 0.3416 0.5579 0.6450; 0.8513 0.5329 0.6418; 0.6267 0.0639 0.6325; 0.1298 0.0505 0.6272; 0.3944 0.9657 0.5541; 0.8902 0.9566 0.5533; 0.6727 0.4624 0.5399; 0.1724 0.4650 0.5390; 0.4342 0.5461 0.4632; 0.9344 0.5445 0.4619; 0.2134 0.0417 0.4496; 0.7149 0.0509 0.4492; 0.4742 0.9598 0.3733; 0.9791 0.9625 0.3707; 0.2605 0.4460 0.3589; 0.7461 0.4838 0.3585; 0.2536 0.9354 0.2826; 0.0140 0.5188 0.2781; 0.7892 0.0720 0.2740; 0.5403 0.6537 0.2736"}}, "notes_on_the_results": {"doubts": ["The film with the dopants in the middle is only metastable. Another, in which the bonds far from them change by 0.24 Å, lies 0.38 eV a cell lower in r²SCAN+rVV10. No barrier towards the lower film was calculated, so this one may only rest on a shoulder on the way there.", "The undoped film may have such a lower form too, whether or not its own record has found one, so this doesn't show that the dopants cause it."]}, "run_times": ["a crystal's r²SCAN+rVV10 relaxation in VASP, with steps from PET-MAD, 10 runs (12 to 24 atoms): 274 to 1,537 s each on 16 vCPUs (AMD EPYC, Intel Xeon).", "a search of the faces with the learned potential PET-MAD, 4 runs (36 to 72 atoms): 185 to 308 s each on 16 vCPUs (AMD EPYC, Intel Xeon).", "a film's r²SCAN+rVV10 relaxation in VASP, with steps from PET-MAD, 11 runs (36 to 72 atoms): 556 to 1,763 s each on 16 vCPUs (AMD EPYC, Intel Xeon).", "a crystal's r²SCAN+rVV10 relaxation in VASP, with steps from PET-MAD, 3 runs (12 atoms): 330 to 447 s each on 8 vCPUs (AMD EPYC, Intel Xeon).", "a search of the dopants' sites with the learned potential PET-MAD, 6 runs (72 atoms): 159 to 286 s each on 32 vCPUs (AMD EPYC, Intel Xeon).", "a search of the dopants' sites with the learned potential PET-MAD, 9 runs (72 atoms): 50 to 155 s each on 8 vCPUs (AMD EPYC, Intel Xeon).", "a film's single points in VASP, in r²SCAN+rVV10, r²SCAN, PBEsol and the LDA, with Bader's charges by critic2, 4 runs (72 atoms): 1,791 to 2,118 s each on 16 vCPUs (AMD EPYC).", "a film's one-shot HSE06 single point in VASP, after one in r²SCAN+rVV10, 4 runs (72 atoms): 904 to 1,413 s each on 16 vCPUs (AMD EPYC, Intel Xeon).", "a crystal's single points in VASP, in r²SCAN+rVV10, r²SCAN, PBEsol and the LDA, with Bader's charges by critic2, 2 runs (12 to 24 atoms): 203 to 558 s each on 8 vCPUs (AMD EPYC).", "a crystal's one-shot HSE06 single point in VASP, after one in r²SCAN+rVV10 (24 atoms): 138 s on 16 vCPUs (AMD EPYC).", "a crystal's one-shot HSE06 single point in VASP, after one in r²SCAN+rVV10, 2 runs (12 atoms): 104 to 197 s each on 8 vCPUs (AMD EPYC).", "a crystal's single points in VASP, in r²SCAN+rVV10, r²SCAN, PBEsol and the LDA, with Bader's charges by critic2 (12 atoms): 179 s on 16 vCPUs (AMD EPYC)."]}